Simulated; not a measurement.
{"film": "amorphous Ga–Zn oxide (Ga:Zn = 2:1)", "defect": "two H in an oxygen vacancy", "method": "Plane-wave PAW DFT in VASP 6.6.1, with the potentials In_d, Ga_d_GW, Zn, O and H, at 450 eV, in a periodic amorphous cell of about 72 metal atoms, made self-consistent at the one k-point (¼, ¼, ¼). Each run begins with a rough one in PBEsol, which in a charged cell gives a BRMIX warning, as it starts from neutral atoms. Every run is a single point at a structure that r²SCAN relaxed in our DFT code, in a cell that a learned potential had quenched. A defect's structure is a minimum from a search about one site. It needn't be the lowest there, nor its charge the stable one. The cell has one defect for about 100 O, and a uniform background cancels any charge. Its O are matched to the perfect film's by the least movement, which also names any vacant site, and a distance from the defect is from the nearest of that site and its H. r²SCAN and LAK are meta-GGAs, and HSE06 is a screened hybrid. A quadrupole coupling, as NMR sees it, is C_Q = eQV_zz/h, where V_zz is the largest principal value in size of the electric field gradient at the nucleus, with the atoms at rest and no spin. η is that tensor's asymmetry, from 0 to 1, and near 1 the sign of C_Q means little. Q is 2.85783 for ²H, −25.58 for ¹⁷O, 772 for ¹¹⁵In, 107 for ⁷¹Ga and 122 for ⁶⁷Zn, in mb (Pyykkö, Mol. Phys. 116, 1328, 2018), the last good to 8%. The cores are frozen, so their polarisation is left out. The atoms described are any H, any hydroxyl's O, the nearest metal to any H on metal and, where electrons are trapped, the nearby metal or pair of metals whose spheres gain most s electrons in r²SCAN. Beside an H, those must also match the metals that hold the electrons in our DFT code. If that leaves no O or no metal, the most changed one is added, which is that within 4 Å whose 1s level the defect moves most, up or down. In, Ga and Zn count as bonded to O within 2.65, 2.35 and 2.5 Å, and to H within 2.45, 2.2 and 2.25, and H to O within 1.3.", "film's_making": "The film is modelled by 8 cubic, periodic and stoichiometric cells of 168 atoms, with no surface and no hydrogen of their own. A learned potential cooled each from a melt, at 10 K/ps from 1,900 to 700 K, at no pressure. r²SCAN relaxed the cells to zero pressure, though a cube keeps a shear stress of about 1 GPa, and aged them: it put a vacancy (neutral, and +2) or a proton at each O, or a hydride beside each metal atom, relaxed, undid that and relaxed again, and kept any form that was over 0.04 eV lower with no O–O or metal–metal bond. A wider search can still find lower ones. A sputtered or ALD film isn't made so, and its structure may differ.", "known_errors": "Against PySCF's r²SCAN with all electrons in 11 small molecules, the gradients at In, Ga and Zn were on average 10 to 12% too small with the usual potentials, and 2 to 4% with semicore ones, which free the next s and p shells. With either they were about 4% too small at O, and 3% too large at H. In four cells of amorphous InGaZnO₄, semicore potentials raised In's by 10%, Ga's by 9% and Zn's by 4%. No value here is corrected for that. In five defects' cells with the usual potentials, a cutoff of 600 eV or four k-points moved an element's in r²SCAN by under 1% on average. No larger cell was tried, and no second code has repeated a film.", "lab_check": "Against seven measured couplings of Zn, Ga and O in crystalline oxides and hydroxides, r²SCAN's median miss was 20%, which misses our bar of 15%, LAK's 20% and HSE06's 18%. r²SCAN's were 20 to 26% too small at three Ga, 43% at the one Zn, and up to 17% too large at three O. With semicore potentials, which we tried afterwards, its median miss was 18%. We found none at In or H, or in a film.", "series": "Quadrupole couplings: pairs of H in oxygen vacancies in amorphous Ga–Zn oxide (Ga:Zn = 2:1)", "cell": {"name": "cell 3, site 93", "atoms_with_no_defect": "Ga48 Zn24 O96", "side_Å": 12.69, "film's_density_g/cm³": 5.08}, "charge": "0", "hydrogen_is": "two H on metals", "metals_about_the_vacant_site_in_the_perfect_film": "Ga2Zn2", "atoms_within_4_Å_of_the_defect_or_described_below,_by_their_numbers_in_this_cell,_xyz_in_Å": "the vacant site: -0.41 -0.97 0.23; H 167: 0.00 0.00 0.00; H 168: -1.79 -1.91 -1.36; Ga 40: -0.83 1.18 -0.70; Ga 21: -0.26 -2.44 -1.44; Zn 59: 1.80 0.36 0.59; Zn 49: -3.63 -2.44 -1.66; Ga 28: -1.83 -0.38 -2.99; O 110: -0.66 -3.37 0.22; O 142: -0.11 -1.04 -2.91; Zn 60: -0.89 -2.56 2.04; O 121: -3.59 -2.53 0.26; O 163: -3.20 -1.52 -3.41; O 141: -2.38 0.57 -1.46; O 92: 1.55 -0.87 2.07; O 129: 2.43 0.27 -1.23; O 117: -0.50 2.70 0.25; O 156: -0.02 -3.77 -2.76; O 104: 0.05 1.86 -2.28; O 145: 1.68 -2.50 -1.23; Zn 65: -2.55 -4.17 0.49; O 157: -0.44 1.24 2.83; O 112: -3.62 -4.36 -2.08; O 106: 1.90 2.22 1.32; Zn 69: 1.31 0.36 -3.00; O 90: -3.16 0.23 1.62; O 113: -1.31 -1.26 3.40; Ga 36: 0.28 2.74 2.03; Zn 71: 1.00 3.23 -1.14; Zn 70: 0.04 -2.62 -4.38; Ga 39: 0.79 0.03 3.57; O 93: 0.74 -3.74 2.35; Ga 13: -4.23 -1.31 1.39; Ga 17: 2.20 -2.56 2.42; O 77: -5.47 -1.78 -2.16; Ga 10: 3.07 -1.43 -1.73; Ga 27: -2.20 0.47 3.39; Ga 41: -2.74 -5.15 -3.51", "nuclei": [{"nucleus": "²H of atom 167", "is": "an H on metal", "neighbours_(and_how_many_O_each_metal_has)": "Ga at 1.60 Å (3 O), Zn at 1.93 Å (3 O); nearest O at 2.73 and 2.74 Å", "C_Q_MHz": {"r²SCAN": 0.065, "LAK": 0.068, "HSE06": 0.066}, "η": {"r²SCAN": 0.29, "LAK": 0.29, "HSE06": 0.31}}, {"nucleus": "²H of atom 168", "is": "an H on metal", "neighbours_(and_how_many_O_each_metal_has)": "Ga at 1.62 Å (4 O), Zn at 1.93 Å (4 O); nearest O at 2.43 and 2.44 Å", "C_Q_MHz": {"r²SCAN": 0.067, "LAK": 0.069, "HSE06": 0.069}, "η": {"r²SCAN": 0.23, "LAK": 0.24, "HSE06": 0.22}}, {"nucleus": "¹⁷O of atom 104", "is": "the most changed O within 4 Å", "neighbours_(and_how_many_O_each_metal_has)": "Ga at 1.92 Å (5 O), Ga at 1.94 Å (3 O), Zn at 2.02 Å (4 O), Zn at 2.08 Å (5 O)", "from_the_defect_Å": 2.94, "in_the_perfect_film": "Ga at 1.82 Å (5 O), Zn at 1.90 Å (4 O), Zn at 1.94 Å (4 O)", "moved_from_there_Å": 0.19, "in_the_perfect_film_in_r²SCAN": {"C_Q_MHz": 4.14, "η": 0.85}, "C_Q_MHz": {"r²SCAN": -2.81, "LAK": -2.72, "HSE06": -2.92}, "η": {"r²SCAN": 0.28, "LAK": 0.31, "HSE06": 0.28}}, {"nucleus": "⁷¹Ga of atom 40", "is": "the nearest metal to an H on metal", "neighbours": "O at 1.82, 1.83 and 1.94 Å; H at 1.60 Å; nearest metal Zn at 2.79 Å", "from_the_defect_Å": 1.6, "in_the_perfect_film": "O at 1.82, 1.85, 1.85 and 1.96 Å; nearest metal Zn at 2.90 Å", "moved_from_there_Å": 1.28, "in_the_perfect_film_in_r²SCAN": {"C_Q_MHz": 18.1, "η": 0.81}, "C_Q_MHz": {"r²SCAN": 26.2, "LAK": 26.1, "HSE06": 26.8}, "η": {"r²SCAN": 0.44, "LAK": 0.45, "HSE06": 0.47}}, {"nucleus": "⁷¹Ga of atom 21", "is": "the nearest metal to an H on metal", "neighbours": "O at 1.89, 1.95, 1.95 and 2.03 Å; H at 1.62 Å; nearest metal Ga at 2.76 Å", "from_the_defect_Å": 1.62, "in_the_perfect_film": "O at 1.88, 1.90, 1.91, 1.98 and 2.03 Å; nearest metal Ga at 2.78 Å", "moved_from_there_Å": 0.33, "in_the_perfect_film_in_r²SCAN": {"C_Q_MHz": -13.5, "η": 0.92}, "C_Q_MHz": {"r²SCAN": -21.4, "LAK": -21.4, "HSE06": -21.8}, "η": {"r²SCAN": 0.95, "LAK": 0.95, "HSE06": 0.95}}], "other_atoms_within_4_Å": {"columns": "the atom (and its neighbours), its distance from the defect in Å, C_Q in MHz in the perfect film in r²SCAN, the same here in r²SCAN, LAK and HSE06, and η here in r²SCAN", "rows": ["Zn 59 (3 O and 1 H, was 5 O) 1.93 -12.7 30.1 30.5 30.4 0.65", "Zn 49 (4 O and 1 H, was 4 O) 1.93 18.3 -15.8 -16.2 -16.6 0.62", "Ga 28 (4 O) 2.24 -10.1 -12.1 -12.3 -12.6 0.79", "O 110 (Ga2Zn2) 2.41 2.91 1.91 1.86 1.94 0.78", "O 142 (Ga2Zn2) 2.44 3.86 -2.67 -2.59 -2.76 0.23", "Zn 60 (4 O, was 5 O) 2.46 18.2 -23.9 -24.1 -25.3 0.35", "O 121 (GaZn2) 2.50 -4.50 5.31 4.97 5.46 0.82", "O 163 (Ga2Zn2) 2.51 -2.52 -3.24 -3.12 -3.39 0.30", "O 141 (Ga2Zn) 2.55 4.90 4.84 4.62 4.95 0.39", "O 92 (Ga2Zn) 2.69 5.92 5.52 5.19 5.69 0.25", "O 129 (GaZn3) 2.74 -1.59 -2.23 -2.18 -2.25 0.69", "O 117 (Ga2Zn, was Ga2Zn2) 2.76 -3.97 -3.52 -3.36 -3.65 0.58", "O 156 (Ga2Zn) 2.92 3.71 3.45 3.27 3.51 0.23", "O 145 (Ga3) 2.97 3.75 4.71 4.42 4.87 0.93", "Zn 65 (5 O, was 6 O) 3.01 19.4 21.0 21.5 21.2 0.56", "O 157 (Ga3) 3.12 6.40 6.27 5.91 6.46 0.09", "O 112 (GaZn2, was GaZn3) 3.13 3.34 4.22 3.92 4.38 0.64", "O 106 (Ga2Zn) 3.21 4.43 5.16 4.90 5.31 0.41", "Zn 69 (5 O, was 4 O) 3.29 19.3 -19.0 -19.3 -20.0 0.13", "O 90 (Ga3) 3.31 3.37 5.51 5.19 5.64 0.15", "O 113 (Ga2Zn) 3.31 5.65 4.96 4.80 5.04 0.20", "Ga 36 (5 O) 3.42 -18.8 -14.5 -14.7 -14.9 0.79", "Zn 71 (4 O) 3.57 21.0 29.6 30.3 30.0 0.49", "Zn 70 (4 O) 3.60 33.8 25.6 26.3 26.2 0.48", "Ga 39 (4 O) 3.65 -10.3 -14.9 -15.1 -15.5 0.52", "O 93 (Ga2Zn2) 3.68 -2.60 -2.27 -2.19 -2.36 0.53", "Ga 13 (4 O) 3.73 20.4 18.3 18.4 19.0 0.96", "Ga 17 (4 O) 3.76 -13.1 12.2 12.4 13.0 0.70", "O 77 (Ga2Zn) 3.76 4.39 -4.45 -4.16 -4.65 0.96", "Ga 10 (4 O) 3.80 -15.8 -13.1 -13.1 -13.7 0.90", "Ga 27 (5 O, was 4 O) 3.91 21.0 14.2 14.3 14.4 0.90", "Ga 41 (4 O) 4.00 -12.9 11.5 11.4 11.7 0.97"]}, "run_times": ["r²SCAN ground state, with core levels and field gradients, in VASP, 2 runs (168 to 169 atoms): 500 to 660 s each on 16 vCPUs (Intel Xeon).", "LAK ground state, with core levels and field gradients, in VASP (169 atoms): 653 s on 16 vCPUs (AMD EPYC).", "HSE06 ground state, with core levels and field gradients, in VASP (169 atoms): 3,253 s on 16 vCPUs (AMD EPYC)."]}